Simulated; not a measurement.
{"formula": "MgPt2Cu", "space_group": "P4/mmm", "property": "orbital make-up of the electronic states", "method": {"name": "r²SCAN, with Löwdin's projections of the states", "program": "our DFT code", "known_error": "In our tests on 61 crystals, our DFT code and VASP agreed within 0.05 eV on a centre and 1 point on a share nine times in ten, but another choice of orbitals often changes a share by 10 to 60% of itself, and typically moves a centre by 0.1 eV, or by 0.3 for an early metal's d and 0.7 for a metal's p."}, "notes": ["Our DFT code projects the states on free atoms' orbitals, made orthogonal by Löwdin's method, and our own script averages over energy, so counts and shares are approximate.", "A shell's centre is the mean energy of the middle 80% of its filled states, over all its element's atoms, and its marks are the means around their 10% and 90% points. Its count includes its share of the bonds, so a formally empty shell has one too.", "Energies are from the Fermi level, and states are counted down to −12 eV. A shell may have gaps between its marks, so its centre is a mean and needn't be a level. Weight in a distant band can pull a mark far out, and the centre too.", "Densities of states are of both spins, and are converged to about 5%, except beside narrow peaks and in dips. Those at the Fermi level are averaged over about 0.1 eV, so beside a steep edge they take in its tail.", "These states are calculated without spin–orbit coupling, which would split Pt 5d."], "caution": "Some of these results are doubtful; see the notes after them.", "values": {"filled_shells": {"Pt 5d": {"electrons_per_atom": 9.3, "centre_eV": -2.97, "lower_mark_eV": -5.0, "upper_mark_eV": -0.9}, "Cu 3d": {"electrons_per_atom": 9.8, "centre_eV": -2.29, "lower_mark_eV": -4.0, "upper_mark_eV": -1.0}}, "states_at_the_fermi_level_per_eV_per_atom": 0.41, "mean_states_per_eV_per_atom_in_ranges_from_the_fermi_level": {"−1.5 to 0 eV": 1.08, "−0.3 to 0 eV": 0.57, "0 to 0.3 eV": 0.32, "0 to 1.5 eV": 0.22}, "shares_at_the_fermi_level_percent": {"Pt 5d": 44, "Cu 3d": 11, "the rest": 45}, "states_at_the_fermi_level_per_eV_per_atom_of_its_element": {"Pt 5d": 0.36, "Cu 3d": 0.19}}, "structure": {"cell": {"a": 3.963, "c": 3.655}, "sites": [["Mg", "1a", 0, 0, 0], ["Pt", "2e", 0, 0.5, 0.5], ["Cu", "1c", 0.5, 0.5, 0]], "relaxed_in": "r²SCAN", "starting_structure": "a calculated one, made by putting other elements into a structure from the Materials Project or the Crystallography Open Database and relaxing it with the learned potential PET-OMat"}, "ground_state": {"method": "r²SCAN", "program": "our DFT code", "energy_above_hull_meV_per_atom": 0, "magnetic_order": "none"}, "notes_on_the_results": {"notes": ["Within 1.5 eV of the Fermi level the density of states, per eV and atom and averaged over about 0.1 eV, is highest (1.93) at the lower end of that range. Within 1.5 eV of the Fermi level it is lowest (0.19) at +1.15 eV.", "The rest of the states lies in shells that aren't named, such as most elements' outer s, or in no orbital, as between the atoms. At the Fermi level it is so large that the named shells are a poor description. Most metals' empty p shells aren't projected on, so their neighbours' counts and shares take in part of that weight."]}, "run_times": {"this_property": ["Our DFT code, r²SCAN single point with density of states (4 atoms, 810 k-points, 5,202-point k-mesh for the density of states): 17 s on 4 vCPUs (AMD EPYC)."]}}